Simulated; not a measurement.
{"formula": "PbV6O11", "space_group": "C2/m", "property": "band gap", "method": {"name": "HSE06, without phonons or spin–orbit coupling", "program": "dft", "known_error": "In our tests on seven magnetic oxides of Ti or V, HSE06's gap was 0.9 to 2.2 eV wider than the measured one."}, "notes": ["The least direct gap is taken within one spin.", "Spin–orbit coupling, which is left out, may narrow or close this gap.", "In our tests on 186 insulators with lead, it took 0.3 eV off the gap in the median, and up to 1.4.", "HSE06's band edges were sought on its k-mesh, at points where the ground state's bands lie at or near their edges, and where its own levels pointed to a narrower gap. So a place that symmetry doesn't fix is usually taken from those bands, and is only rough.", "HSE06 can hold up moments and open a false gap in a compound that is really a metal, as many with one d electron or a mixed valence are.", "HSE06 with spin–orbit coupling isn't set up here for magnets.", "Coordinates of k are in the reciprocal axes of the conventional cell.", "The remaining notes are on the crystal's structure and ground state.", "r²SCAN+U can choose the wrong magnetic order, or give one to a crystal that really has none.", "With a U, an order of the d orbitals can distort a crystal far more than it really does."], "caution": "Some of these results are doubtful; see the notes after them.", "structure": {"cell": {"a": 10.124, "b": 5.8, "c": 13.184, "beta": 90.24}, "sites": [["Pb", "4i", 0.1833, 0, 0.2494], ["V", "2a", 0, 0, 0], ["V", "2c", 0, 0, 0.5], ["V", "4e", 0.25, 0.25, 0], ["V", "4f", 0.25, 0.25, 0.5], ["V", "4i", 0.1636, 0, 0.7498], ["V", "4i", 0.4954, 0, 0.8531], ["V", "4i", 0.4968, 0, 0.6468], ["O", "4i", 0.1614, 0, 0.5852], ["O", "4i", 0.1712, 0, 0.915], ["O", "4i", 0.3241, 0, 0.4204], ["O", "4i", 0.3261, 0, 0.078], ["O", "4i", 0.3461, 0, 0.7484], ["O", "8j", 0.0752, 0.2837, 0.7509], ["O", "8j", 0.0847, 0.2375, 0.4215], ["O", "8j", 0.0894, 0.242, 0.0796]], "relaxed_in": "r²SCAN+U (U = 1 eV on V)", "starting_structure": "a calculated one from the Materials Project"}, "values": {"band_gap_eV": 1.2, "gap_type": "indirect", "valence_top_at": "zone-boundary point k = (0.5, 0.5, 0)", "conduction_bottom_at": "near k = (0.4, 0.4, 0)", "least_direct_gap_eV": 1.25, "least_direct_gap_at": "zone-boundary point k = (0.5, 0.5, 0)", "band_gap_with_spin_orbit_eV": null, "sizes_of_the_largest_moments_within_atomic_spheres_μB": {"V": 1.5}}, "ground_state": {"method": "r²SCAN+U", "program": "dft", "energy_above_hull_meV_per_atom": 10, "band_gap_eV": 0.0, "band_gap_with_spin_orbit_eV": 0.0, "magnetic_order": "ferromagnetic"}, "notes_on_the_results": {"notes": ["Those differ slightly, which adds to the error of any difference between the runs, and can by itself fail a check.", "Both edges belong to the majority spin.", "HSE06's state is the lower of two that were found with the d or f orbitals filled differently, by 2 meV per atom.", "The structure was relaxed as a metal's, since r²SCAN+U leaves it no gap.", "The remaining notes are on the crystal's structure and ground state.", "The crystal's relaxation began in space group P6_3/mmc with 36 atoms in the primitive cell, and didn't keep that symmetry.", "The crystal comes out as a metal with its U, which suits insulators: a U favours moments, and an order of charges or orbitals that would open a gap can be missed."]}, "run_times": {"this_property": ["HSE06 single point with band energies, 3 runs (36 atoms, 50 k-points, spin-polarised): from 4.2 min to 6.9 min (both of those: bands at 8 k-points) on 32 vCPUs (Intel Xeon), summing to 16 min.", "PBEsol+U single point, 5 runs (36 atoms, 9 k-points, spin-polarised): 41 to 87 s each on 4 vCPUs (Intel Xeon), summing to 5.0 min.", "PBEsol+U single point, 2 runs (36 atoms, 9 k-points, spin-polarised): 75 s to 1.8 min each on 16 vCPUs.", "PBEsol+U search for the lowest filling of the orbitals (36 atoms, 9 k-points, spin-polarised, light settings): 15 min on 4 vCPUs (Intel Xeon).", "PBEsol+U single point (36 atoms, 9 k-points, spin-polarised): 12 s on 4 vCPUs (Intel Xeon).", "Together these used 11 vCPU-hours."]}}